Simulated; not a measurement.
{"formula": "Ho3Pt2Ga9", "space_group": "Immm", "property": "Bader charges", "method": {"name": "r²SCAN, with Bader's analysis of the density", "program": "our DFT code", "known_error": "In our tests on ten compounds of lanthanides with 4f in the core, our DFT code's charge on the lanthanide was 0.03 to 0.08 e higher than VASP's, and no other element's differed by more."}, "notes": ["Sites are numbered by element in the order of the structure's list, and are given only where an element's atoms differ by 0.05 e or more.", "A Bader charge is not an oxidation state: in a salt it's usually smaller, and in an alloy it also counts how the atoms share the space.", "Our own script averages the atoms' charges, and gives any maximum of the density on a bond between two like atoms of a non-metal or metalloid to those atoms.", "Electrons between the atoms, as in an electride, count as an atom's unless the density has a maximum there.", "The values leave out spin–orbit coupling.", "The remaining notes are on the crystal's structure and ground state.", "Ho is calculated as trivalent, with its 4f electrons held in the core, so their moment and levels are left out. Its PAW file is pslibrary's, regenerated with an added f projector that was set by agreement with VASP.", "The ground state's values with spin–orbit coupling are our DFT code's without it, plus the changes that VASP finds in r²SCAN, since our DFT code can't add it with our PAW files that hold 4f electrons in the core."], "structure": {"cell": {"a": 4.165, "b": 9.944, "c": 12.193}, "sites": [["Ho", "2a", 0, 0, 0], ["Ho", "4i", 0, 0, 0.3233], ["Pt", "4h", 0, 0.2266, 0.5], ["Ga", "2d", 0.5, 0, 0.5], ["Ga", "8l", 0, 0.2799, 0.13], ["Ga", "8l", 0, 0.3754, 0.3317]], "relaxed_in": "r²SCAN", "starting_structure": "a calculated one from the Materials Project"}, "values": {"mean_charges_e": {"Ho": 1.56, "Pt": -1.45, "Ga": -0.2}, "charges_of_unlike_sites_e": {"Ga1": -0.27, "Ga2": -0.02, "Ga3": -0.36}, "mean_basin_volumes_Å3": {"Ho": 16.6, "Pt": 23.1, "Ga": 17.4}}, "ground_state": {"method": "r²SCAN", "program": "our DFT code", "energy_above_hull_meV_per_atom": 15, "magnetic_order_without_4f_moments": "none"}, "run_times": {"this_property": ["Our DFT code, r²SCAN single point with Bader charges (14 atoms, 375 k-points): 23 s on 16 vCPUs (AMD EPYC)."]}}